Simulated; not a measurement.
{"formula": "Ta6Mo5Ni", "space_group": "Immm", "property": "orbital make-up of the electronic states", "method": {"name": "r²SCAN, with Löwdin's projections of the states", "program": "our DFT code", "known_error": "In our tests on 61 crystals, our DFT code and VASP agreed within 0.05 eV on a centre and 1 point on a share nine times in ten, but another choice of orbitals often changes a share by 10 to 60% of itself, and typically moves a centre by 0.1 eV, or by 0.3 for an early metal's d and 0.7 for a metal's p."}, "notes": ["Our DFT code projects the states on free atoms' orbitals, made orthogonal by Löwdin's method, and our own script averages over energy, so counts and shares are approximate.", "A shell's centre is the mean energy of the middle 80% of its filled states, over all its element's atoms, and its marks are the means around their 10% and 90% points. Its count includes its share of the bonds, so a formally empty shell has one too.", "Energies are from the Fermi level, and states are counted down to −12 eV, or −17 for Ta 5d and Mo 4d. A shell may have gaps between its marks, so its centre is a mean and needn't be a level. Weight in a distant band can pull a mark far out, and the centre too.", "Densities of states are of both spins, and are converged to about 5%, except beside narrow peaks and in dips. Those at the Fermi level are averaged over about 0.1 eV, so beside a steep edge they take in its tail.", "The rest of the states lies in shells that aren't named, such as most elements' outer s, or in no orbital, as between the atoms. Most metals' empty p shells aren't projected on, so their neighbours' counts and shares take in part of that weight.", "These states are calculated without spin–orbit coupling, which would split Ta 5d."], "caution": "The crystal's structure or ground state is in some doubt; see the notes after the results.", "values": {"filled_shells": {"Ta 5d": {"electrons_per_atom": 3.9, "centre_eV": -2.34, "lower_mark_eV": -4.3, "upper_mark_eV": -0.7}, "Mo 4d": {"electrons_per_atom": 5.4, "centre_eV": -2.18, "lower_mark_eV": -4.2, "upper_mark_eV": -0.6}, "Ni 3d": {"electrons_per_atom": 8.7, "centre_eV": -2.41, "lower_mark_eV": -3.6, "upper_mark_eV": -1.1}}, "states_at_the_fermi_level_per_eV_per_atom": 0.54, "mean_states_per_eV_per_atom_in_ranges_from_the_fermi_level": {"−1.5 to 0 eV": 1.11, "−0.3 to 0 eV": 0.62, "0 to 0.3 eV": 0.58, "0 to 1.5 eV": 0.52}, "shares_at_the_fermi_level_percent": {"Mo 4d": 42, "Ta 5d": 33, "Ni 3d": 9, "the rest": 16}, "states_at_the_fermi_level_per_eV_per_atom_of_its_element": {"Ta 5d": 0.36, "Mo 4d": 0.55, "Ni 3d": 0.57}}, "structure": {"cell": {"a": 4.513, "b": 6.39, "c": 13.561}, "sites": [["Ta", "4g", 0, 0.2471, 0], ["Ta", "8l", 0, 0.2513, 0.3331], ["Mo", "2b", 0, 0.5, 0.5], ["Mo", "4i", 0, 0, 0.1671], ["Mo", "4j", 0.5, 0, 0.3378], ["Ni", "2c", 0.5, 0.5, 0]], "relaxed_in": "r²SCAN", "starting_structure": "a calculated one from the Alexandria database"}, "ground_state": {"method": "r²SCAN", "program": "our DFT code", "energy_above_hull_meV_per_atom": 35, "magnetic_order": "antiferromagnetic", "kind_of_order_is_decided_in_this_method": false}, "notes_on_the_results": {"notes": ["Within 1.5 eV of the Fermi level the density of states, per eV and atom and averaged over about 0.1 eV, is highest (1.52) at −1.25 eV. It stays above half of that from −2.78 to −0.38 eV, which reaches beyond those 1.5 eV. Within 1.5 eV of the Fermi level it is lowest (0.33) at +0.80 eV.", "The remaining notes are on the crystal's structure and ground state.", "The magnetic order is undecided, since the lowest states are too close to rank with confidence. Only some starts reach its moments, and DFT often gives such a metal moments that the real one lacks, so this one's may not be real."]}, "run_times": {"this_property": ["Our DFT code, r²SCAN single point with density of states (24 atoms, 8×8×8 k-mesh, 15×15×15 k-mesh for the density of states, spin-polarised): 9.9 min on 16 vCPUs (AMD EPYC)."]}}